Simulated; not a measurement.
{"formula": "Cu7Ag", "space_group": "P4/mmm", "property": "relaxed structure and formation energy", "method": {"name": "r²SCAN", "program": "dft", "known_error": "On alloys and other crystals with few anions or none in our tests, it missed measured formation enthalpies by 0.05 eV per atom and volumes by 1.5% on average. Its competing phases and elements may have used any of our builds. Put on one zero, their energies agreed within 0.13 meV per atom in nine of ten, but about one magnetic run in fifty ended in another state."}, "notes": ["A learned potential took the relaxation's first steps, and DFT finished it. No distortion of lower symmetry was looked for, except any that an order of spins or orbitals brings, so the crystal may be unstable against one.", "The hull is built from a list of measured and predicted phases of these elements, in the same method. Most of those were relaxed by a learned potential and then loosely by DFT, which in a few left the potential's cell as it was.", "In our tests the cohesive energies of 22 transition metals missed by 0.4 eV per atom on average, and a compound carries its elements' errors in proportion.", "The states at the Fermi level are averaged over about 0.1 eV.", "A label such as Cu1 counts that element's sites, in the structure's order.", "The formation energy is relative to fcc Cu and fcc Ag."], "structure": {"cell": {"a": 5.216, "c": 3.587}, "sites": [["Cu", "1a", 0, 0, 0], ["Cu", "2f", 0, 0.5, 0], ["Cu", "4k", 0.24, 0.24, 0.5], ["Ag", "1c", 0.5, 0.5, 0]], "relaxed_in": "r²SCAN", "before_relaxation": {"source": "a calculated one from the Open Quantum Materials Database", "space_group": "P4/mmm", "cell": {"a": 5.273, "c": 3.614}, "sites": [["Cu", "1a", 0, 0, 0], ["Cu", "2f", 0, 0.5, 0], ["Cu", "4k", 0.2399, 0.2399, 0.5], ["Ag", "1c", 0.5, 0.5, 0]]}}, "values": {"formation_energy_eV_per_atom": 0.058, "energy_above_hull_meV_per_atom": 58, "cohesive_energy_eV_per_atom": 3.71, "band_gap_eV": 0.0, "states_at_fermi_level_per_eV_per_atom": 0.3, "unenhanced_sommerfeld_coefficient_mJ_per_K2_per_mol_of_atoms": 0.7, "density_g_per_cm3": 9.4, "volume_Å3_per_atom": 12.2, "magnetic_order": "none", "dimensions_of_bonding": 3, "is_polar": false, "nearest_neighbours_Å": {"Cu–Cu": 2.5, "Cu–Ag": 2.61}, "neighbours": {"Cu1": "12 Cu (8 at 2.52 and 4 at 2.61 Å) [cuboctahedron]", "Cu2": "10 Cu (8 at 2.57 and 2 at 2.61 Å) and 2 Ag at 2.61 Å [cuboctahedron]", "Cu3": "10 Cu at 2.50 to 2.71 Å and 2 Ag at 2.63 Å [cuboctahedron]", "Ag": "12 Cu (4 at 2.61 and 8 at 2.63 Å) [cuboctahedron]"}, "shortest_distances_of_other_pairs_Å": {"Ag–Ag": 3.59}, "lowest_mixture_of_other_formulas": [{"formula": "Cu", "share_of_atoms": 0.875}, {"formula": "Ag", "share_of_atoms": 0.125}], "energy_above_that_mixture_meV_per_atom": 58}, "notes_on_the_results": {"notes": ["Another structure of this formula, one from OQMD in space group Pmmm, lies 7 meV per atom below the crystal. That structure has a formation energy of 0.051 eV per atom and 12.2 Å³ per atom, and is listed with 8 atoms in its primitive cell. On its own mesh of k-points, that structure's gap is zero in r²SCAN.", "No lower state came from starting with parallel spins.", "Its electrons could fill whole bands, but these overlap the next by at least 1.61 eV."]}, "run_times": {"relaxation_and_ground_state": ["The learned potential PET-MAD, first guess at the structure, which DFT may not use (8 atoms): 12 s on 4 vCPUs (AMD EPYC).", "r²SCAN single point, 5 runs (8 atoms): from 6 s (320 k-points, light settings) to 12 s (320 k-points, spin-polarised, light settings) on 4 vCPUs (AMD EPYC), summing to 49 s.", "r²SCAN relaxation (8 atoms, 350 k-points, 8 steps): 21 s on 4 vCPUs (AMD EPYC).", "r²SCAN relaxation (8 atoms, 882 k-points, 5 steps): 10 s on 16 vCPUs (AMD EPYC).", "r²SCAN single point with band energies (8 atoms, 448 k-points, bands at 228 k-points): 17 s on 4 vCPUs (AMD EPYC).", "Together these used 9.3 vCPU-minutes."]}}